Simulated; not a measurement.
{"subject": "A step of wet etching: the Si–Si bond of SiH₂(SiH₃)–SiH₃, attacked in water by F⁻, with 1 further water molecule", "context": "The cluster is a free molecule that stands for one site of silicon, with no lattice to hold it. The etchant is met in ammonium fluoride and buffered HF. Clusters and etchants are crossed systematically, so this needn't be a workable etch, and one step's rate isn't a film's etch rate.", "cluster_smiles": "[SiH3][SiH2:1][SiH3:2]", "etchant_smiles": "[F-:3]", "numbered_atoms": "1 is the centre, 2 leaves it, and 3 or an atom like it attacks. Protons on N, O, S and halogens are free to move, so the names are of the starting forms.", "total_charge": -1, "method": {"search": "A learned potential (OrbMol-v2), with a correction for the solvent that we fitted to DFT, searched at random for the complexes, intermediates and saddles, with protons passing directly or by way of the other molecules. It kept only paths on which the named etchant breaks the named bond, though a water may bind the centre too, and which leave the cluster's other bonds whole. So an attack by another of the molecules, on another bond or on a capping group may be faster. Most of that search ran on a quicker network that we taught to copy the potential, which then refined the lowest. All structures are closed shells, so no path by way of radicals, or of the solid's own electrons and holes, was searched.", "structures_and_vibrations": "B3LYP-D4 in PySCF, in a C-PCM continuum of water with SMD's radii (but at least 2 Å for metals), then converged the lowest candidates, followed each saddle downhill to both its ends by relaxations in short steps, and gave the vibrations, by differences of its forces. Its basis is def2-SVP on H to F, and def2-TZVP on heavier atoms without the main groups' f functions, with diffuse functions on N, chalcogens and halogens. Every structure, vibration and energy here is from DFT or beyond. ", "energies": "Final energies are single points by PySCF, in the def2-TZVPD basis with density fitting, in SMD's continuum of water at 25 °C, with SMD18's radii for Br and I and at least 2 Å for each metal. Elements past Kr have def2's scalar-relativistic core potentials, and there is no other relativity, no spin–orbit coupling and no counterpoise correction. The second continuum is C-PCM, with 1.2 times the van der Waals radii (1.32 Å for H, and at least 2.4 Å for metals) and no surface tensions. The values in a vacuum are on the same structures. There most ions with two or more negative charges don't bind their last electrons, which only the basis holds in. CCSD(T) is a composite estimate of its basis limit in a vacuum, with ωB97M-V's solvation energy added: Hartree–Fock in quadruple zeta, MP2's correlation extrapolated from triple and quadruple zeta (both by PySCF), and Psi4's DLPNO-CCSD(T) less its local MP2 in triple zeta, with its normal cut-offs, but for a tight one on pairs and looser ones on triples. The bases are jun-cc-pV(n+d)Z for H, B to F and Al to Cl, cc-pwCVnZ for the d block, and aug-cc-pwCVnZ less its highest diffuse shell for the heavier p block, with core potentials from Cu on. The d block's outer cores and the heavier p block's d shells are correlated, and other cores are frozen. On 14 small reactions of ours, the local approximation was 0.014 eV (0.6% of their mean size) from canonical CCSD(T) on average, and at most 0.04 eV (3%), and bound every complex a little too weakly.", "charges_and_bond_orders": "Charges, Wiberg's bond orders (both in intrinsic atomic orbitals) and frontier levels are ωB97M-V's in SMD. Atoms are numbered by their lines in that point's own structure, and angles are in degrees.", "free_energies": "A free energy adds to each method's energy the zero-point and thermal terms of a rigid rotor and harmonic oscillator, with Grimme's free-rotor entropy for soft modes, at 1 mol/L. Each state is the lowest arrangement that was found for it, with no symmetry number or entropy of conformers, so values are for one bond. Changes of conformer and of hydrogen bonds, the moves of protons away from an intermediate's centre or within the reactants' and products' complexes, and a metal's uptake of water are all taken to be fast.", "barriers_and_rates": "The barrier is the largest rise in free energy along the path, from the separate reactants, their complex, or any intermediate that is reached before that rise's top. B3LYP-D4, with estimated thermal terms, judges which minima off the path are so reached. But where such a minimum seemed deep enough to raise the barrier, and its way in lay within about 30 kJ/mol of that top, ωB97M-V at 25 °C settles it for all methods. Every method's barrier is along the path that is lowest by ωB97M-V, which needn't be its own lowest. Rates are Eyring's, with no tunnelling or recrossing. The continuum is that of pure water at 25 °C at every temperature, which is a rough stand-in for a hot or concentrated bath, and its own entropy is counted in the energy. Bringing molecules together costs a gas's entropy here, so a barrier from the separate reactants probably grows too fast with temperature, by roughly 15 kJ/mol in 100 K, and these rates give no reliable activation energy."}, "known_errors": "These calculations missed their check against measurements, in every method. On 31 measured rates of molecules in water, ωB97M-V's barriers are 13 kJ/mol (17%) off on average, which is over a hundredfold in rate. It orders 49 of 53 clearly different pairs of molecules' rates rightly, but its differences are about as far off as the measured ones are large. Against 19 etch rates of Si, Ge and their compounds, each taken as one site's barrier, it's 27 kJ/mol (30%) off, and orders only 16 of 21 clear pairs rightly, so it doesn't predict selectivities. Its 22 activation energies are 30 kJ/mol (51%) too low on average. No molecule tested an oxidation, fluoride's attack on Si, or any bond of Si or Ge but Si–O, and nothing tested HfO₂, ZrO₂, a low-k film or any III–V compound but AlN. For Si–Si and Si–H bonds, ωB97M-V's barriers are 4 kJ/mol (5%) off on average against five etch rates of silicon, in baths with no oxidant. The continuum alone hydrates a small ion too weakly, so with few waters the separate reactants lie too high, by tens of kJ/mol where there are none, and the levels above them are too low. The barrier can still be much higher, with so little water to carry a proton or hydrate the group that leaves. In our own tests, three new searches in place of the one, with an earlier and less thorough way of following them up, moved 102 barriers by 4 kJ/mol (6%) on average, 13 of them by over 10, and by at most 26. Converging and vibrating the structures again in a triple-zeta basis on every atom moved 21 smaller cases' barriers by 1.2 kJ/mol (1.4%) on average, and by at most 4. The forces leave out the grid's response. Adding it, on a finer grid, moved 34 structures' free energies by 0.3 kJ/mol on average (0.4% of a typical barrier), and by at most 3.", "separate_reactants": {"about": "The zero of every level is the cluster alone at 1 mol/L, and the etchant together with its waters at 1 mol/L, each in the continuum.", "cluster": {"centre": "Si2", "centre's_charge": 0.2, "centre's_neighbours": [{"atoms": "Si2–Si3", "group": "SiH₃, which leaves", "length_ang": 2.348, "bond_order": 1.01, "charge": 0.4}, {"atoms": "Si2–Si1", "group": "SiH₃", "length_ang": 2.347, "bond_order": 1.01, "charge": 0.4, "angle_from_the_leaving_atom": 111}, {"atoms": "Si2–H7", "group": "H", "length_ang": 1.489, "bond_order": 0.96, "charge": -0.11, "angle_from_the_leaving_atom": 110}, {"atoms": "Si2–H8", "group": "H", "length_ang": 1.489, "bond_order": 0.96, "charge": -0.11, "angle_from_the_leaving_atom": 110}], "highest_filled_eV": -9.796, "lowest_empty_eV": 1.121}, "etchant_with_its_waters": {"molecules": "F⁻ + H₂O", "highest_filled_eV": -10.599}}, "mechanism": "associative: the centre takes a new group, and the bond breaks afterwards", "lowest_path_found": [{"point": "the reactants' complex", "molecules": "Si₃H₈ + F⁻ + H₂O", "free_energy_at_25_C_kJ_per_mol": {"ωB97M-V": 17.8, "PBE0-D3(BJ)": 25.2, "r²SCAN-D4": 17.4, "LC-ωPBE-D3(BJ)": 25.0, "CCSD(T)": 23.7, "ωB97M-V in C-PCM": 19.9}, "energy_without_thermal_terms_by_ωB97M-V_kJ_per_mol": -25.3, "centre": "Si2", "centre's_charge": 0.24, "centre's_neighbours": [{"atoms": "Si2–Si3", "group": "SiH₃, which leaves", "length_ang": 2.335, "bond_order": 1.0, "charge": 0.42}, {"atoms": "Si2–Si1", "group": "SiH₃", "length_ang": 2.338, "bond_order": 1.0, "charge": 0.41, "angle_from_the_leaving_atom": 112}, {"atoms": "Si2–H9", "group": "H", "length_ang": 1.502, "bond_order": 0.92, "charge": -0.17, "angle_from_the_leaving_atom": 109}, {"atoms": "Si2–H10", "group": "H", "length_ang": 1.487, "bond_order": 0.96, "charge": -0.12, "angle_from_the_leaving_atom": 111}], "imaginary_modes_counted_as_real_per_cm": ["27i"]}, {"point": "saddle 1", "what": "Between the two ends of its descents, Si2–F4 forms.", "unstable_mode_per_cm": "99i", "that_mode_mostly_changes": ["Si2–F4"], "free_energy_at_25_C_kJ_per_mol": {"ωB97M-V": 23.5, "PBE0-D3(BJ)": 29.1, "r²SCAN-D4": 23.2, "LC-ωPBE-D3(BJ)": 33.0, "CCSD(T)": 29.7, "ωB97M-V in C-PCM": 22.8}, "energy_without_thermal_terms_by_ωB97M-V_kJ_per_mol": -15.5, "centre": "Si2", "centre's_charge": 0.37, "centre's_neighbours": [{"atoms": "Si2–Si3", "group": "SiH₃, which leaves", "length_ang": 2.396, "bond_order": 0.92, "charge": 0.27}, {"atoms": "Si2–Si1", "group": "SiH₃", "length_ang": 2.339, "bond_order": 0.98, "charge": 0.38, "angle_from_the_leaving_atom": 101}, {"atoms": "Si2–F4", "group": "F", "length_ang": 2.202, "bond_order": 0.15, "charge": -0.74, "hydrogen_bonds_accepted": 1, "angle_from_the_leaving_atom": 178}, {"atoms": "Si2–H9", "group": "H", "length_ang": 1.486, "bond_order": 0.94, "charge": -0.14, "angle_from_the_leaving_atom": 99}, {"atoms": "Si2–H10", "group": "H", "length_ang": 1.487, "bond_order": 0.94, "charge": -0.14, "angle_from_the_leaving_atom": 99}], "other_imaginary_modes_counted_as_real_per_cm": ["10i"]}, {"point": "intermediate 1", "what": "an adduct", "molecules": "Si₃H₈F⁻ + H₂O", "free_energy_at_25_C_kJ_per_mol": {"ωB97M-V": 11.9, "PBE0-D3(BJ)": 18.0, "r²SCAN-D4": 11.6, "LC-ωPBE-D3(BJ)": 23.1, "CCSD(T)": 17.8, "ωB97M-V in C-PCM": 10.9}, "energy_without_thermal_terms_by_ωB97M-V_kJ_per_mol": -28.9, "centre": "Si2", "centre's_charge": 0.41, "centre's_neighbours": [{"atoms": "Si2–Si3", "group": "SiH₃, which leaves", "length_ang": 2.344, "bond_order": 0.98, "charge": 0.35}, {"atoms": "Si2–Si1", "group": "SiH₃", "length_ang": 2.343, "bond_order": 0.98, "charge": 0.36, "angle_from_the_leaving_atom": 118}, {"atoms": "Si2–F4", "group": "F", "length_ang": 1.906, "bond_order": 0.26, "charge": -0.69, "hydrogen_bonds_accepted": 1, "angle_from_the_leaving_atom": 92}, {"atoms": "Si2–H9", "group": "H", "length_ang": 1.494, "bond_order": 0.91, "charge": -0.16, "angle_from_the_leaving_atom": 121}, {"atoms": "Si2–H10", "group": "H", "length_ang": 1.573, "bond_order": 0.77, "charge": -0.28, "angle_from_the_leaving_atom": 89}]}, {"point": "saddle 2", "what": "Between the two ends of its descents, Si2–Si3 breaks.", "unstable_mode_per_cm": "167i", "that_mode_mostly_changes": ["Si2–Si3"], "free_energy_at_25_C_kJ_per_mol": {"ωB97M-V": 51.2, "PBE0-D3(BJ)": 64.2, "r²SCAN-D4": 60.7, "LC-ωPBE-D3(BJ)": 77.4, "CCSD(T)": 57.8, "ωB97M-V in C-PCM": 52.3}, "energy_without_thermal_terms_by_ωB97M-V_kJ_per_mol": 17.9, "centre": "Si2", "centre's_charge": 0.9, "centre's_neighbours": [{"atoms": "Si2–Si3", "group": "SiH₃, which leaves", "length_ang": 3.707, "bond_order": 0.04, "charge": -0.29}, {"atoms": "Si2–Si1", "group": "SiH₃", "length_ang": 2.351, "bond_order": 0.98, "charge": 0.36, "angle_from_the_leaving_atom": 77}, {"atoms": "Si2–F4", "group": "F", "length_ang": 1.651, "bond_order": 0.58, "charge": -0.61, "hydrogen_bonds_accepted": 0, "angle_from_the_leaving_atom": 177}, {"atoms": "Si2–H9", "group": "H", "length_ang": 1.479, "bond_order": 0.92, "charge": -0.16, "angle_from_the_leaving_atom": 74}, {"atoms": "Si2–H10", "group": "H", "length_ang": 1.479, "bond_order": 0.92, "charge": -0.16, "angle_from_the_leaving_atom": 73}], "other_imaginary_modes_counted_as_real_per_cm": ["25i"]}, {"point": "intermediate 2", "what": "an intermediate with the bond broken and a new group on the centre", "molecules": "Si₂H₅F + SiH₃⁻ + H₂O", "free_energy_at_25_C_kJ_per_mol": {"ωB97M-V": 48.2, "PBE0-D3(BJ)": 57.9, "r²SCAN-D4": 54.6, "LC-ωPBE-D3(BJ)": 74.4, "CCSD(T)": 55.3, "ωB97M-V in C-PCM": 47.6}, "energy_without_thermal_terms_by_ωB97M-V_kJ_per_mol": 16.3, "centre": "Si2", "centre's_charge": 0.87, "centre's_neighbours": [{"atoms": "Si2–Si3", "group": "SiH₃, which leaves", "length_ang": 3.648, "bond_order": 0.07, "charge": -0.22}, {"atoms": "Si2–Si1", "group": "SiH₃", "length_ang": 2.345, "bond_order": 0.97, "charge": 0.36, "angle_from_the_leaving_atom": 80}, {"atoms": "Si2–F4", "group": "F", "length_ang": 1.665, "bond_order": 0.55, "charge": -0.62, "hydrogen_bonds_accepted": 0, "angle_from_the_leaving_atom": 172}, {"atoms": "Si2–H9", "group": "H", "length_ang": 1.48, "bond_order": 0.92, "charge": -0.16, "angle_from_the_leaving_atom": 79}, {"atoms": "Si2–H10", "group": "H", "length_ang": 1.478, "bond_order": 0.92, "charge": -0.16, "angle_from_the_leaving_atom": 70}], "imaginary_modes_counted_as_real_per_cm": ["32i"]}, {"point": "held point 1", "what": "No lower saddle was found for this part, in which Si2–O5 forms. In its place this is the structure relaxed with Si2–O5 held apart, from which DFT falls to the bonded side when it's let go.", "force_left_on_that_bond_eV_per_ang": 0.06, "free_energy_at_25_C_kJ_per_mol": {"ωB97M-V": 57.0, "PBE0-D3(BJ)": 70.7, "r²SCAN-D4": 64.6, "LC-ωPBE-D3(BJ)": 83.5, "CCSD(T)": 63.9, "ωB97M-V in C-PCM": 55.0}, "energy_without_thermal_terms_by_ωB97M-V_kJ_per_mol": 21.3, "centre": "Si2", "centre's_charge": 0.9, "centre's_neighbours": [{"atoms": "Si2–Si3", "group": "SiH₃, which leaves", "length_ang": 4.147, "bond_order": 0, "charge": -0.3}, {"atoms": "Si2–Si1", "group": "SiH₃", "length_ang": 2.35, "bond_order": 0.98, "charge": 0.35, "angle_from_the_leaving_atom": 64}, {"atoms": "Si2–F4", "group": "F", "length_ang": 1.65, "bond_order": 0.58, "charge": -0.61, "hydrogen_bonds_accepted": 0, "angle_from_the_leaving_atom": 134}, {"atoms": "Si2–O5", "group": "OH₂", "length_ang": 3.368, "bond_order": 0.03, "charge": -0.84, "hydrogen_bonds_accepted": 0, "angle_from_the_leaving_atom": 52}, {"atoms": "Si2–H9", "group": "H", "length_ang": 1.478, "bond_order": 0.92, "charge": -0.16, "angle_from_the_leaving_atom": 55}, {"atoms": "Si2–H10", "group": "H", "length_ang": 1.483, "bond_order": 0.92, "charge": -0.16, "angle_from_the_leaving_atom": 120}]}, {"point": "intermediate 3", "what": "an intermediate with the bond broken and a new group on the centre", "molecules": "Si₂H₇OF + SiH₃⁻", "free_energy_at_25_C_kJ_per_mol": {"ωB97M-V": 49.4, "PBE0-D3(BJ)": 64.5, "r²SCAN-D4": 56.8, "LC-ωPBE-D3(BJ)": 77.4, "CCSD(T)": 58.7, "ωB97M-V in C-PCM": 44.1}, "energy_without_thermal_terms_by_ωB97M-V_kJ_per_mol": 12.6, "centre": "Si2", "centre's_charge": 0.89, "centre's_neighbours": [{"atoms": "Si2–Si3", "group": "SiH₃, which leaves", "length_ang": 4.651, "bond_order": 0, "charge": -0.29}, {"atoms": "Si2–Si1", "group": "SiH₃", "length_ang": 2.344, "bond_order": 0.97, "charge": 0.36, "angle_from_the_leaving_atom": 74}, {"atoms": "Si2–F4", "group": "F", "length_ang": 1.685, "bond_order": 0.51, "charge": -0.64, "hydrogen_bonds_accepted": 0, "angle_from_the_leaving_atom": 141}, {"atoms": "Si2–O5", "group": "OH₂", "length_ang": 2.365, "bond_order": 0.2, "charge": -0.76, "hydrogen_bonds_accepted": 0, "angle_from_the_leaving_atom": 42}, {"atoms": "Si2–H9", "group": "H", "length_ang": 1.478, "bond_order": 0.92, "charge": -0.17, "angle_from_the_leaving_atom": 54}, {"atoms": "Si2–H10", "group": "H", "length_ang": 1.478, "bond_order": 0.92, "charge": -0.17, "angle_from_the_leaving_atom": 118}], "imaginary_modes_counted_as_real_per_cm": ["56i"]}, {"point": "saddle 3", "what": "Between the two ends of its descents, H14 moves from O5 to Si3.", "unstable_mode_per_cm": "821i", "that_mode_mostly_changes": ["O5–H14", "Si3–H14"], "free_energy_at_25_C_kJ_per_mol": {"ωB97M-V": 52.1, "PBE0-D3(BJ)": 62.2, "r²SCAN-D4": 49.4, "LC-ωPBE-D3(BJ)": 74.8, "CCSD(T)": 63.8, "ωB97M-V in C-PCM": 45.9}, "energy_without_thermal_terms_by_ωB97M-V_kJ_per_mol": 21.1, "centre": "Si2", "centre's_charge": 0.9, "centre's_neighbours": [{"atoms": "Si2–Si3", "group": "SiH₃, which leaves", "length_ang": 4.357, "bond_order": 0, "charge": -0.08}, {"atoms": "Si2–Si1", "group": "SiH₃", "length_ang": 2.347, "bond_order": 0.96, "charge": 0.33, "angle_from_the_leaving_atom": 123}, {"atoms": "Si2–F4", "group": "F", "length_ang": 1.736, "bond_order": 0.45, "charge": -0.68, "hydrogen_bonds_accepted": 0, "angle_from_the_leaving_atom": 138}, {"atoms": "Si2–O5", "group": "OH₂", "length_ang": 2.03, "bond_order": 0.34, "charge": -0.78, "hydrogen_bonds_accepted": 0, "angle_from_the_leaving_atom": 40}, {"atoms": "Si2–H9", "group": "H", "length_ang": 1.484, "bond_order": 0.9, "charge": -0.19, "angle_from_the_leaving_atom": 80}, {"atoms": "Si2–H10", "group": "H", "length_ang": 1.482, "bond_order": 0.91, "charge": -0.19, "angle_from_the_leaving_atom": 56}], "other_changing_bonds": [{"atoms": "Si3–H14", "length_ang": 1.924, "bond_order": 0.46}, {"atoms": "O5–H14", "length_ang": 1.167, "bond_order": 0.46}], "other_imaginary_modes_counted_as_real_per_cm": ["34i"]}, {"point": "the products' complex", "molecules": "Si₂H₆OF⁻ + SiH₄", "free_energy_at_25_C_kJ_per_mol": {"ωB97M-V": -63.2, "PBE0-D3(BJ)": -34.0, "r²SCAN-D4": -49.7, "LC-ωPBE-D3(BJ)": -42.8, "CCSD(T)": -51.8, "ωB97M-V in C-PCM": -63.3}, "energy_without_thermal_terms_by_ωB97M-V_kJ_per_mol": -101.7, "centre": "Si2", "centre's_charge": 0.96, "centre's_neighbours": [{"atoms": "Si2–Si3", "group": "SiH₄, which leaves", "length_ang": 4.001, "bond_order": 0, "charge": 0.57}, {"atoms": "Si2–Si1", "group": "SiH₃", "length_ang": 2.364, "bond_order": 0.92, "charge": 0.27}, {"atoms": "Si2–F4", "group": "F", "length_ang": 1.834, "bond_order": 0.37, "charge": -0.72, "hydrogen_bonds_accepted": 0}, {"atoms": "Si2–O5", "group": "OH", "length_ang": 1.797, "bond_order": 0.54, "charge": -0.99, "hydrogen_bonds_accepted": 0}, {"atoms": "Si2–H9", "group": "H", "length_ang": 1.497, "bond_order": 0.87, "charge": -0.22}, {"atoms": "Si2–H10", "group": "H", "length_ang": 1.492, "bond_order": 0.89, "charge": -0.2}]}], "barrier": {"at_25_C_kJ_per_mol": {"ωB97M-V": 57.0, "PBE0-D3(BJ)": 70.7, "r²SCAN-D4": 64.6, "LC-ωPBE-D3(BJ)": 83.5, "CCSD(T)": 63.9, "ωB97M-V in C-PCM": 55.0}, "range_over_the_methods_kJ_per_mol": 28.5, "that_range_as_percent_of_ωB97M-V's_barrier": 50, "by_ωB97M-V_it_runs": "from the separate reactants to held point 1", "its_parts_by_ωB97M-V_kJ_per_mol": {"energy_in_a_vacuum": -90.6, "the_continuum": 111.9, "zero_point_energy": -0.3, "thermal_enthalpy": 3.2, "minus_T_times_entropy": 32.8}, "the_same_rise_by_the_structures'_B3LYP-D4_kJ_per_mol": 84.6}, "rates": [{"celsius": 25, "barrier_by_ωB97M-V_kJ_per_mol": 57.0, "log10_of_the_rate_per_second_with_1_mol_per_L_of_etchant": {"ωB97M-V": 2.8, "PBE0-D3(BJ)": 0.4, "r²SCAN-D4": 1.5, "LC-ωPBE-D3(BJ)": -1.8, "CCSD(T)": 1.6, "ωB97M-V in C-PCM": 3.2}, "log10_of_the_dilute_rate_constant_from_the_separate_reactants_by_ωB97M-V_L_per_mol_s": 2.8}, {"celsius": 80, "barrier_by_ωB97M-V_kJ_per_mol": 63.5, "log10_of_the_rate_per_second_with_1_mol_per_L_of_etchant": {"ωB97M-V": 3.5, "PBE0-D3(BJ)": 1.4, "r²SCAN-D4": 2.3, "LC-ωPBE-D3(BJ)": -0.4, "CCSD(T)": 2.4, "ωB97M-V in C-PCM": 3.8}}], "net_reaction": {"about": "That bond's reaction with the neutral reagent, between separate molecules in the continuum with no explicit water, each at 1 mol/L but for water, which is pure. Against eight measured equilibria, ωB97M-V's net reactions are 28 kJ/mol (109%) too favourable for the four in which HF replaces a borate's OH, and 6 (47%) off on average for the rest. Against the NBS tables (Wagman et al., J. Phys. Chem. Ref. Data 11, Suppl. 2, 1982), ωB97M-V in SMD hydrates a lone HF 14 kJ/mol (43%) too weakly, and a water 4 kJ/mol (16%) too strongly, which by itself makes the side with HF too high.", "smiles": "F + [SiH3][SiH2][SiH3] >> F[SiH2][SiH3] + [SiH4]", "free_energy_at_25_C_kJ_per_mol": {"ωB97M-V": -104.9, "PBE0-D3(BJ)": -81.4, "r²SCAN-D4": -97.3, "LC-ωPBE-D3(BJ)": -89.7, "CCSD(T)": -98.3, "ωB97M-V in C-PCM": -106.2}, "energy_without_thermal_terms_by_ωB97M-V_kJ_per_mol": -98.1}, "starts_in_the_search": 10814, "doubts": ["Some of these results are doubtful; see the notes after them."], "series": ["Si–SiH₃, with H or SiH₃ on the centre, in which what changes is the number of SiH₃ groups on the centre", "Si(SiH₃)–SiH₃, with H or OH on the centre, in which what changes is the number of OH groups on the centre", "Si(SiH₃)–SiH₃, with H or F on the centre, in which what changes is the number of F groups on the centre", "MH₂ with two M′H₃ groups, one of which leaves, in which what changes is the elements M and M′", "SiH₂(SiH₃)–SiH₃ with each etchant"], "structures_ang": {"the separate cluster": ["Si 0.111 -1.782 0.814", "Si -0.860 0.305 0.353", "Si 0.521 1.559 -1.073", "H 0.327 -2.533 -0.451", "H 1.427 -1.596 1.481", "H -0.759 -2.597 1.703", "H -2.189 0.105 -0.289", "H -1.071 1.049 1.626", "H -0.070 2.893 -1.359", "H 0.709 0.839 -2.360", "H 1.854 1.757 -0.445"], "the reactants' complex": ["Si 0.596 0.789 1.720", "Si 0.092 -1.365 0.961", "Si 0.185 -1.510 -1.368", "F -1.516 0.422 -0.205", "O -0.959 2.432 -1.609", "H 1.701 0.763 2.727", "H 1.072 1.660 0.615", "H -0.558 1.443 2.390", "H 1.085 -2.325 1.550", "H -1.223 -1.824 1.483", "H 0.721 -0.265 -1.976", "H -1.131 -1.828 -1.980", "H 1.111 -2.604 -1.800", "H -0.015 2.597 -1.472", "H -1.162 1.616 -1.037"], "saddle 1": ["Si 1.623 -1.283 -0.477", "Si -0.248 0.043 -0.017", "Si -1.359 0.051 -2.140", "F 0.826 0.002 1.906", "O -0.253 1.616 3.591", "H 1.655 -1.771 -1.889", "H 1.660 -2.497 0.386", "H 2.891 -0.533 -0.264", "H -1.330 -0.545 0.815", "H -0.044 1.506 0.146", "H -0.514 0.622 -3.237", "H -1.727 -1.322 -2.613", "H -2.636 0.834 -2.186", "H 0.163 0.994 2.923", "H -0.708 2.282 3.056"], "intermediate 1": ["Si -1.602 -1.072 -1.716", "Si -0.597 0.575 -0.386", "Si 1.742 0.562 -0.231", "F -0.761 -0.522 1.164", "O 0.386 0.127 3.469", "H -1.904 -2.386 -1.075", "H -2.893 -0.581 -2.288", "H -0.723 -1.363 -2.889", "H -1.413 1.578 0.361", "H -0.481 1.495 -1.657", "H 2.266 1.936 0.037", "H 2.324 0.153 -1.544", "H 2.354 -0.325 0.802", "H 1.329 -0.057 3.349", "H -0.027 -0.119 2.605"], "saddle 2": ["Si -0.675 -1.045 1.874", "Si -1.019 1.068 0.903", "Si 0.483 -0.910 -1.850", "F -1.675 2.029 2.074", "O 2.473 1.808 -1.528", "H -1.764 -1.985 1.506", "H 0.634 -1.615 1.474", "H -0.682 -0.885 3.355", "H -2.003 1.102 -0.202", "H 0.234 1.752 0.513", "H 1.028 -2.318 -1.608", "H -0.745 -1.077 -0.948", "H -0.253 -1.222 -3.155", "H 2.082 2.294 -0.786", "H 1.882 1.004 -1.623"], "intermediate 2": ["Si 0.214 -2.163 -0.742", "Si -1.613 -0.849 -1.399", "Si 0.361 1.643 0.391", "F -2.560 -1.824 -2.360", "O 1.910 1.748 3.405", "H 0.226 -2.332 0.734", "H 1.489 -1.528 -1.163", "H 0.149 -3.519 -1.358", "H -2.542 -0.467 -0.312", "H -1.289 0.279 -2.298", "H -0.326 0.310 0.028", "H 1.122 1.774 -0.927", "H -0.819 2.527 -0.012", "H 1.455 1.739 2.514", "H 2.223 2.661 3.500"], "held point 1": ["Si 1.243 0.760 1.242", "Si -0.579 -0.625 1.774", "Si 0.443 -0.394 -2.239", "F -0.080 -1.562 3.035", "O -2.060 1.190 -0.647", "H 2.244 0.056 0.403", "H 0.818 2.021 0.591", "H 1.897 1.108 2.537", "H -1.005 -1.581 0.730", "H -1.745 0.132 2.291", "H 1.786 0.243 -2.597", "H 0.117 -0.917 -3.641", "H 1.005 -1.704 -1.688", "H -1.303 0.729 -1.119", "H -2.782 0.544 -0.674"], "intermediate 3": ["Si 1.122 0.902 1.545", "Si -0.816 -0.395 1.779", "Si 0.372 -0.610 -2.713", "F -0.525 -1.182 3.240", "O -1.294 0.750 -0.234", "H 1.788 0.629 0.244", "H 0.792 2.351 1.602", "H 2.097 0.613 2.634", "H -0.972 -1.567 0.892", "H -2.074 0.300 2.122", "H 1.540 0.190 -3.292", "H -0.136 -1.171 -4.042", "H 1.186 -1.837 -2.299", "H -0.835 0.333 -1.045", "H -2.243 0.695 -0.433"], "saddle 3": ["Si 1.274 1.947 -1.654", "Si -0.213 0.148 -1.407", "Si -1.129 -1.622 2.468", "F -0.943 0.281 -2.977", "O 0.564 0.011 0.463", "H 0.905 3.057 -0.731", "H 2.668 1.544 -1.309", "H 1.309 2.516 -3.032", "H 0.258 -1.241 -1.635", "H -1.490 0.353 -0.681", "H -2.115 -2.619 1.890", "H -2.051 -0.868 3.408", "H -0.422 -2.516 3.470", "H -0.068 -0.610 1.222", "H 1.453 -0.382 0.505"], "the products' complex": ["Si -0.831 1.782 -0.092", "Si 0.554 0.477 -1.495", "Si 0.324 -1.757 1.816", "F 1.893 1.623 -0.987", "O -0.742 -0.612 -2.099", "H -0.268 1.952 1.281", "H -2.220 1.260 0.094", "H -0.991 3.169 -0.629", "H 1.353 -0.629 -0.878", "H 0.828 0.890 -2.902", "H 1.021 -2.802 1.028", "H -0.855 -1.266 1.062", "H -0.135 -2.342 3.102", "H 1.249 -0.633 2.095", "H -1.180 -1.112 -1.395"]}, "notes_on_the_results": {"doubts": ["The highest point of the climb is held point 1, and no saddle, so the barrier is only a rough one."]}, "run_times": ["search by a learned potential (OrbMol-v2) plus a model of solvation, 2 runs (11 to 15 atoms): 46 to 1,336 s each on 16 vCPUs (AMD EPYC).", "convergence of saddles, with the descents to their ends, by B3LYP-D4 in C-PCM water, in PySCF, 6 runs (15 atoms): 166 to 802 s each on 4 vCPUs (AMD EPYC).", "relaxation of the lowest candidates by B3LYP-D4 in C-PCM water, in PySCF, 11 runs (2 to 15 atoms): 12 to 246 s each on 4 vCPUs (AMD EPYC, Intel Xeon).", "vibrations by B3LYP-D4 in C-PCM water, in PySCF, 9 runs (15 atoms): 93 to 134 s each on 16 vCPUs (AMD EPYC, Intel Xeon).", "def2-TZVPD single points in PySCF, in four functionals in SMD water, and in ωB97M-V also in C-PCM and a vacuum, 16 runs (2 to 15 atoms): 11 to 285 s each on 4 vCPUs (AMD EPYC, Intel Xeon).", "vibrations by B3LYP-D4 in C-PCM water, in PySCF, 5 runs (2 to 11 atoms): 7 to 121 s each on 4 vCPUs (AMD EPYC).", "search by a learned potential (OrbMol-v2) plus a model of solvation, 4 runs (2 to 8 atoms): 11 to 25 s each on 4 vCPUs (AMD EPYC)."]}